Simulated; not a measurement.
{"formula": "BaCaAg2As2", "space_group": "P-3m1", "property": "dielectric response", "method": {"name": "r²SCAN perturbation theory for the field, and r²SCAN+rVV10 finite displacements for the vibrations, at 0 K", "program": "dft"}, "notes": ["In our tests on crystals that have gaps under 1.5 eV and no Pb or Bi, the electronic permittivity was up to 40% off.", "The indices and the reflectance, at normal incidence, hold well below the gap and above the vibrations, and the polarisability is by Clausius and Mossotti's relation. A single permittivity is a mean over directions, and the single index and the reflectance follow from the mean electronic permittivity. The principal indices are listed lowest first, and the birefringence is their spread.", "Tensors have x along a and y in the plane of a and b, and a Born tensor is that of the atom at its site's listed position, with a row for each direction of the field.", "The listed frequencies are harmonic, at Γ and transverse, with each degenerate set given once. Stability away from Γ wasn't calculated."], "caution": "Some of these results are doubtful; see the notes after them.", "structure": {"cell": {"a": 4.533, "c": 8.227}, "sites": [["Ba", "1a", 0, 0, 0], ["Ca", "1b", 0, 0, 0.5], ["Ag", "2d", "1/3", "2/3", 0.2897], ["As", "2d", "1/3", "2/3", 0.7307]], "relaxed_in": "r²SCAN+rVV10", "starting_structure": "a calculated one from the Alexandria database"}, "values": {"static_permittivity": 35.3, "electronic_permittivity": 13.7, "ionic_permittivity": 21.5, "refractive_index": 3.71, "principal_refractive_indices": [3.183, 3.943, 3.943], "birefringence": 0.76, "reflectance_below_the_gap": 0.331, "electronic_polarisability_Å3_per_formula_unit": 28.3, "static_permittivity_tensor": [[23.2, 0, 0], [0, 23.2, 0], [0, 0, 59.4]], "electronic_permittivity_tensor": [[15.5, 0, 0], [0, 15.5, 0], [0, 0, 10.1]], "born_charges_e": [{"site": "Ba", "mean": 2.83, "tensor": [[2.41, 0, 0], [0, 2.41, 0], [0, 0, 3.67]]}, {"site": "Ca", "mean": 2.35, "tensor": [[2.44, 0, 0], [0, 2.44, 0], [0, 0, 2.18]]}, {"site": "Ag", "mean": 0.83, "tensor": [[1.08, 0, 0], [0, 1.08, 0], [0, 0, 0.32]]}, {"site": "As", "mean": -3.42, "tensor": [[-3.51, 0, 0], [0, -3.51, 0], [0, 0, -3.24]]}], "infrared_active_frequencies_cm-1": [41, 80, 110, 153, 173, 204], "permittivity_that_each_adds": [14.5, 0.9, 1.64, 1.65, 2.56, 0.27], "other_optical_frequencies_cm-1": [69, 70, 112, 179], "highest_polar_longitudinal_frequency_cm-1": 216}, "ground_state": {"method": "r²SCAN+rVV10", "program": "dft", "energy_above_hull_meV_per_atom": 18, "magnetic_order": "none"}, "notes_on_the_results": {"notes": ["The least direct gap is only 0.31 eV in r²SCAN+rVV10, whose gaps are usually too narrow, so the electronic permittivity and the figures that grow with it may be too large. In our tests r²SCAN's ε∞ was 7% above measurement in GaAs, but 29% in Cu₂O, whose band edge has d states.", "Of the 21.5 that the ions add to the mean permittivity, 14.5 comes from the vibration at 41 cm⁻¹ (kinetic energy 64% As and 34% Ag) and 2.56 from that at 173 cm⁻¹ (65% As and 34% Ag). The polar vibrations' mean frequency, weighted by what each adds and taken over inverse squares, is 49 cm⁻¹.", "The lowest optical vibration's kinetic energy is 64% As and 34% Ag, and the highest one's 90% Ca.", "The structure's symmetry forbids piezoelectricity.", "The remaining notes are on the crystal's structure and ground state.", "In r²SCAN+rVV10, a gap as narrow as this crystal's is often half the real one, or less."], "on_the_method": {"known_error": "In our tests against measurements, in r²SCAN, electronic permittivities over 5, in transition metals' compounds, were typically 16% too high (12 crystals), and static ones from 20 to 40 were 16% off (20, mostly measured at room temperature)."}}, "run_times": {"this_property": ["r²SCAN+rVV10 finite-difference Γ-point phonons with their ground state, 2 runs (6 atoms): 27 s (320 k-points) and 75 s (1,352 k-points) on 16 vCPUs (AMD EPYC).", "r²SCAN DFPT permittivity and Born charges with their ground state (6 atoms, 320 k-points, further k-points of its own for the field's response): 71 s on 16 vCPUs (AMD EPYC).", "Together these used 46 vCPU-minutes."]}}